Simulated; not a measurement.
{"formula": "Sr3UZr2N6", "space_group": "C2/m", "property": "magnetic ground state among collinear orders", "method": {"name": "r²SCAN", "program": "dft", "known_error": "On compounds of Ce, Yb and the actinides in our tests, it told rightly whether a magnet has a net moment or is an antiferromagnet in 29 of 41, and gave moments to 30 of 43 that have no magnetic order. Its competing phases and elements may have used any of our builds. Put on one zero, their energies agreed within 0.13 meV per atom in nine of ten, but about one magnetic run in fifty ended in another state."}, "notes": ["The moments are spins alone, and a site's is that within a sphere whose radius is about 0.4 of its atom's shortest bond.", "The values with spin–orbit coupling rest on a further run, with no atom moved and the spins started along c. All the others leave it out. A small change in an actinide's spin doesn't show that the coupling matters little.", "A partly filled 5f shell has several states in r²SCAN, and a calculation can end in one that is up to 0.1 eV per atom above the lowest, with another gap and another ranking of the magnetic orders. In our tests, r²SCAN's volumes for metals with moments on uranium ran from 4% too small to 7% too large. In our tests against measurement, r²SCAN bound U₂N₃ too strongly, by 0.12 to 0.15 eV per atom, though it had UN's formation energy right.", "The moments on uranium are the spins alone, without the orbital moment, which opposes the spin and is usually as large or larger. The real moments on uranium, and their order, may be quite different, and in many such metals they vanish.", "DFT can miss strong correlation in the 5f bands of uranium, so the real states at the Fermi level may be quite different.", "r²SCAN can give a metal moments that are too large, or that the real one lacks, and can choose the wrong order."], "caution": "Some of these results are doubtful; see the notes after them.", "structure": {"cell": {"a": 5.931, "b": 10.267, "c": 6.253, "beta": 108.43}, "sites": [["Sr", "2a", 0, 0, 0], ["Sr", "4g", 0, 0.3308, 0], ["U", "2d", 0, 0.5, 0.5], ["Zr", "4h", 0, 0.1664, 0.5], ["N", "4i", 0.2338, 0, 0.6976], ["N", "8j", 0.2318, 0.334, 0.6976]], "relaxed_in": "r²SCAN", "starting_structure": "a calculated one from the Alexandria database"}, "values": {"magnetic_order": "antiferromagnetic", "kind_of_order_is_decided_in_this_method": false, "net_moment_μB_per_formula_unit": 0.0, "site_moments_μB": {"U": [0.89, -0.89]}, "with_spin_orbit": {"sizes_of_spin_moments_μB": {"U": 0.81}}, "without_it_on_the_same_k_points": {"sizes_of_spin_moments_μB": {"U": 0.9}}, "list_of_orders": [{"order": "parallel spins", "energy_meV_per_magnetic_atom": 0}, {"order": "the ground state's order (spins opposed in none of the U–U pairs at 5.93 Å, all at 6.25 Å and all at 7.13 Å)", "energy_meV_per_magnetic_atom": 0.4}, {"order": "spins opposed in 2/3 of the U–U pairs at 5.93 Å, none at 6.25 Å and all at 7.13 Å", "energy_meV_per_magnetic_atom": 5.3}, {"order": "spins opposed in 2/3 of the U–U pairs at 5.93 Å, all at 6.25 Å and all at 7.13 Å", "energy_meV_per_magnetic_atom": 6.4}]}, "ground_state": {"method": "r²SCAN", "program": "dft", "energy_above_hull_meV_per_atom": 1}, "notes_on_the_results": {"notes": ["By their coarse meshes of k-points, the list's energies can be several meV off.", "The magnetic order is undecided, since the lowest states are too close to rank with confidence. One of them has a net moment of 1.0 μB per formula unit, and the values are for another. Spins are parallel out to 5.93 Å, and opposed in all of the U–U pairs at 6.25 Å and in all at 7.13 Å. The spins form alternating (001) layers, 5.9 Å apart.", "This is the lowest state found from seven collinear starts. The list's distances and energies, per U, are from rougher runs with fewer k-points, on the structure relaxed from parallel spins. With the full k-points, and relaxed only where that promised a gain, this state lies 1.6 meV per U below parallel spins. Relaxing this order promised next to no gain, so its structure is the one to which the parallel start relaxed. The list leaves out further states, from +6.7 up."]}}